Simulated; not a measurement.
{"formula": "Ba4CaCl10", "space_group": "R-3m", "property": "refractive index and optical absorption", "method": {"name": "r²SCAN+rVV10 by independent particles, moved to HSE06's gap, without excitons, local fields, phonons or spin–orbit coupling", "program": "dft", "known_error": "In our tests on 54 crystals with direct gaps over 1.2 eV, it missed the refractive index measured below the gap by 3% on average, while Abbe numbers were about a quarter too high, and absorption near the edge was often only half the measured."}, "notes": ["The onsets rest on HSE06's gap, which is too narrow in such halides, and leave out excitons, which lower a real edge and so take back part of that error. In our tests on five, that gap lay from 1.5 eV under the measured edge of absorption to 0.3 above it.", "Coordinates of k are in the reciprocal axes of the conventional cell.", "The remaining notes are on the crystal's structure and ground state.", "The gap of a halide in r²SCAN+rVV10 is typically 25 to 35% too narrow, by our tests."], "structure": {"cell": {"a": 5.091, "c": 61.627}, "sites": [["Ba", "6c", 0, 0, 0.2013], ["Ba", "6c", 0, 0, 0.396], ["Ca", "3a", 0, 0, 0], ["Cl", "6c", 0, 0, 0.045], ["Cl", "6c", 0, 0, 0.1498], ["Cl", "6c", 0, 0, 0.2529], ["Cl", "6c", 0, 0, 0.3456], ["Cl", "6c", 0, 0, 0.4477]], "relaxed_in": "r²SCAN+rVV10", "starting_structure": "a calculated one, made by putting other elements into a structure from the Materials Project or the Crystallography Open Database and relaxing it with the learned potential PET-OMat"}, "values": {"refractive_index_at_long_wavelengths": 1.71, "electronic_permittivity": 2.91, "refractive_index_at_589_nm": 1.73, "birefringence_at_long_wavelengths": 0.001, "birefringence_at_589_nm": 0.001, "abbe_number": 47, "onset_of_direct_absorption_at_1_per_μm_eV": 6.93, "onset_above_band_gap_eV": 0.48, "onset_of_direct_absorption_at_10_per_μm_eV": 7.33, "direct_absorption_at_589_nm_per_μm": 0, "efficiency_of_an_ideal_solar_cell_0.5_μm_thick_by_direct_absorption_percent": 0.0}, "ground_state": {"method": "r²SCAN+rVV10", "program": "dft", "energy_above_hull_meV_per_atom": 33, "magnetic_order": "none"}, "notes_on_the_results": {"notes": ["Every transition is moved up by 0.94 eV, which makes the least direct gap 6.46 eV, as in HSE06. That is also its band gap, to within 0.02 eV.", "The transition across r²SCAN+rVV10's least direct gap, at the zone-boundary point k = (0, 0.5, 1), is forbidden or nearly so: its Kane energy 2|p|²/m is under 0.01 eV. The first transition at that point whose mean Kane energy is 1 eV or more lies 1.26 eV higher.", "Direct absorption that is under 1 per μm, but can still matter in a thick piece, begins at the least direct gap of 6.46 eV.", "Some polarisation reaches 1 per μm at 6.92 eV, and at 7.03 eV all of them do, a spread of 0.10 eV. By axis, it is first reached at 6.92 eV across c and 7.03 eV along c.", "Up to 13 eV, the mean ε₂, smoothed by 0.1 eV, has peaks of 6.3 at 9.1 eV and 4.0 at 10.6 eV."]}, "run_times": {"this_property": ["HSE06 single point with band energies (15 atoms, 16 k-points, bands at 3 k-points): 20 s on 16 vCPUs (Intel Xeon).", "r²SCAN+rVV10 single point with independent-particle optics (15 atoms, 49 k-points, 173 bands, k·p interpolation between the k-points): 73 s on 4 vCPUs (Intel Xeon).", "r²SCAN+rVV10 single point with independent-particle optics (15 atoms, 49 k-points, 1 k-point for the optics, 75 empty bands): 39 s on 4 vCPUs (Intel Xeon).", "Together these used 13 vCPU-minutes."]}}